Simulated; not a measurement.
{"formula": "YMn3Al4O12", "space_group": "Im-3", "property": "dielectric response", "method": {"name": "r²SCAN+U (U = 1.7 eV on Mn) finite displacements for the vibrations and the Born charges, by forces and Berry phases, and HSE06 perturbation theory for the electronic permittivity, at 0 K, in its magnetic order", "program": "dft", "known_error": "In our tests of this method on magnetic insulators in which HSE06 gave a value, most of them with a U, the electronic permittivity was typically 5% from the measured one (12 crystals, whose mean errors reached 10%), and the static one typically 7% (15, many measured at room temperature, whose mean errors reached 21%)."}, "notes": ["Perturbation theory here doesn't take r²SCAN with spin, so the electronic permittivity is HSE06's, on the same structure.", "The indices and the reflectance, at normal incidence, hold well below the gap and above the vibrations, and the polarisability is by Clausius and Mossotti's relation.", "Tensors have x along a and y in the plane of a and b, and a Born tensor is that of the atom at its site's listed position, with a row for each direction of the field.", "The listed frequencies are harmonic, at Γ and transverse, with each degenerate set given once. Stability away from Γ wasn't calculated.", "The remaining notes are on the crystal's structure and ground state.", "In our tests on oxides, the gap in r²SCAN with a U missed measured ones by 0.5 eV on average, and was about as often too wide as too narrow.", "r²SCAN+U can choose the wrong magnetic order, or give one to a crystal that really has none."], "values": {"static_permittivity": 18.8, "electronic_permittivity": 4.31, "ionic_permittivity": 14.5, "refractive_index": 2.08, "principal_refractive_indices": [2.076, 2.076, 2.076], "birefringence": 0.0, "reflectance_below_the_gap": 0.122, "electronic_polarisability_Å3_per_formula_unit": 23.1, "static_permittivity_tensor": [[18.8, 0, 0], [0, 18.8, 0], [0, 0, 18.8]], "electronic_permittivity_tensor": [[4.31, 0, 0], [0, 4.31, 0], [0, 0, 4.31]], "born_charges_e": [{"site": "Y", "mean": 4.24}, {"site": "Mn", "mean": 3.26, "tensor": [[3.81, 0, 0], [0, 2.85, 0], [0, 0, 3.12]]}, {"site": "Al", "mean": 3.12, "tensor": [[3.12, -0.53, 0.35], [0.35, 3.12, -0.53], [-0.53, 0.35, 3.12]]}, {"site": "O", "mean": -2.21, "tensor": [[-2.25, 0, 0], [0, -2.04, 0.44], [0, 0.25, -2.34]]}], "infrared_active_frequencies_cm-1": [120, 137, 210, 302, 365, 397, 492, 505, 563, 631, 692], "permittivity_that_each_adds": [0.46, 7.02, 0.04, 1.42, 0.64, 0.82, 1.09, 1.38, 1.51, 0.05, 0.02], "other_optical_frequencies_cm-1": [291, 324, 344, 357, 492, 511, 513, 587, 608, 620, 668, 700], "highest_polar_longitudinal_frequency_cm-1": 788}, "structure": {"cell": {"a": 7.174}, "sites": [["Y", "2a", 0, 0, 0], ["Mn", "6b", 0, 0.5, 0.5], ["Al", "8c", 0.25, 0.25, 0.25], ["O", "24g", 0, 0.181, 0.3021]], "relaxed_in": "r²SCAN+U (U = 1.7 eV on Mn)", "starting_structure": "a calculated one from the Open Quantum Materials Database"}, "ground_state": {"method": "r²SCAN+U", "program": "dft", "energy_above_hull_meV_per_atom": 3, "magnetic_order": "antiferromagnetic"}, "notes_on_the_results": {"notes": ["Of the 14.5 that the ions add to the mean permittivity, 7.02 comes from the vibration at 137 cm⁻¹ (kinetic energy 61% Y, 17% Mn and 13% O), 1.51 from that at 563 cm⁻¹ (69% O and 23% Al) and 1.42 from that at 302 cm⁻¹ (45% O, 27% Mn and 27% Al). The lowest vibration that adds 0.1 or more is at 120 cm⁻¹ (72% Mn and 16% Y), and adds 0.46. The polar vibrations' mean frequency, weighted by what each adds and taken over inverse squares, is 179 cm⁻¹.", "The lowest optical vibration's kinetic energy is 72% Mn and 16% Y, and the highest one's 100% O.", "The structure's symmetry forbids piezoelectricity.", "For comparison, the crystal was relaxed again and calculated wholly in PBEsol, with a U of 3.9 eV on Mn. Its volume there is 0.1% larger. That gives a mean electronic permittivity of 4.99 and a static one of 20.0, with the lowest vibration at 120 cm⁻¹. That relaxation, and any run in PBEsol with phonons or Berry phases, count in this record's times, but not in its values."]}, "run_times": {"this_property": ["r²SCAN+U finite-difference Γ-point phonons with their ground state (40 atoms, 54 k-points, spin-polarised): 9.1 min on 16 vCPUs (AMD EPYC).", "r²SCAN+U single point with Berry-phase polarisation, 9 runs (40 atoms, 4×4×4 k-mesh, spin-polarised): 65 s to 4.4 min each on 16 vCPUs (AMD EPYC), summing to 24 min.", "HSE06 single point (40 atoms, 3×3×3 k-mesh, spin-polarised): 2.6 min on 16 vCPUs (AMD EPYC).", "HSE06 DFPT permittivity and Born charges with their ground state (40 atoms, 3×3×3 k-mesh, spin-polarised): 6.3 min on 32 vCPUs (AMD EPYC).", "PBEsol+U single point, 2 runs (40 atoms, 32 k-points, spin-polarised): 9 to 16 s each on 4 vCPUs (AMD EPYC).", "PBEsol+U single point (40 atoms, 108 k-points, spin-polarised): 8 s on 16 vCPUs (AMD EPYC).", "PBEsol+U search for the lowest filling of the orbitals (40 atoms, 2×2×2 k-mesh, spin-polarised, light settings): 9 s on 4 vCPUs (AMD EPYC).", "PBEsol+U relaxation (40 atoms, 32 k-points, spin-polarised, 5 steps): 11 s on 16 vCPUs (AMD EPYC).", "PBEsol+U single point with band energies, 4 runs (40 atoms, 108 k-points, spin-polarised): from 9 s (bands at 16 k-points) to 13 s (bands at 13 k-points) on 16 vCPUs (AMD EPYC), summing to 45 s.", "PBEsol+U DFPT Γ-point phonons, permittivity and Born charges with their ground state (40 atoms, 54 k-points, 96-point k-mesh for the field's response in a reduced basis, spin-polarised): 29 min on 16 vCPUs (AMD EPYC).", "Together these used 21 vCPU-hours."]}}